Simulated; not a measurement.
{"formula": "BiTiTaO6", "space_group": "P-31c", "property": "refractive index and optical absorption", "method": {"name": "r²SCAN by independent particles, moved to HSE06's gap, without excitons, local fields, phonons or spin–orbit coupling", "program": "dft", "known_error": "In our tests on 54 crystals with direct gaps over 1.2 eV, it missed the refractive index measured below the gap by 3% on average, while Abbe numbers were about a quarter too high, and absorption near the edge was often only half the measured."}, "notes": ["If p, d or f levels of Bi form a band edge, spin–orbit coupling mixes them, which can brighten a weak or forbidden transition, though not one that parity forbids, and can shrink the spread between polarisations.", "The onsets share the error of HSE06's gap. In our tests on 25 oxides of early transition metals to which it gave 2 to 4 eV, HSE06 missed the measured gap, mostly an edge of absorption, by 0.4 eV on average, and was usually too wide.", "The remaining notes are on the crystal's structure and ground state.", "With spin–orbit coupling a gap in r²SCAN is usually too narrow, so it needn't be nearer the real one than the gap without."], "caution": "Some of these results are doubtful; see the notes after them.", "structure": {"cell": {"a": 5.217, "c": 9.897}, "sites": [["Bi", "2b", 0, 0, 0], ["Ti", "2c", "1/3", "2/3", 0.25], ["Ta", "2d", "2/3", "1/3", 0.25], ["O", "12i", 0.0032, 0.3707, 0.1413]], "relaxed_in": "r²SCAN", "starting_structure": "a calculated one from the Alexandria database"}, "values": {"refractive_index_at_long_wavelengths": 2.31, "electronic_permittivity": 5.35, "refractive_index_at_589_nm": 2.41, "refractive_index_at_589_nm_by_polarisation": {"across c": 2.42, "along c": 2.38}, "birefringence_at_long_wavelengths": 0.048, "birefringence_at_589_nm": 0.045, "abbe_number": 18, "onset_of_direct_absorption_at_1_per_μm_eV": 3.42, "onset_above_band_gap_eV": 0.44, "onset_of_direct_absorption_at_10_per_μm_eV": 4.2, "direct_absorption_at_589_nm_per_μm": 0, "efficiency_of_an_ideal_solar_cell_0.5_μm_thick_by_direct_absorption_percent": 1.4}, "ground_state": {"method": "r²SCAN", "program": "dft", "energy_above_hull_meV_per_atom": 21, "magnetic_order": "none"}, "notes_on_the_results": {"notes": ["Every transition is moved up by 0.90 eV, which makes the least direct gap 3.29 eV, as in HSE06. The band gap in HSE06 is 2.98 eV, and without phonons nothing is absorbed between the two.", "The transition across r²SCAN's least direct gap, at Γ, is weak: its Kane energy 2|p|²/m is 0.63 eV, as a mean over polarisations (0.95 across c and 0.00 along c). That is summed over the 2 transitions within about 0.03 eV of the lowest. The first transition at that point whose mean Kane energy is 1 eV or more lies 1.88 eV higher.", "Some polarisation reaches 1 per μm at 3.35 eV, and at 3.82 eV all of them do, a spread of 0.47 eV. By axis, it is first reached at 3.35 eV across c and 3.82 eV along c.", "Up to 10 eV, the mean ε₂, smoothed, has peaks of 5.0 at 4.5 eV, 7.1 at 5.8 eV and 7.8 at 7.0 eV.", "Sunlight (AM1.5G) offers 2.0 mA/cm² above the band gap of 2.98 eV, of which a film 500 nm thick on a mirror, with no reflection at its front, absorbs 0.6 by direct transitions. With only the radiative loss of a perfect absorber with that gap, a film's efficiency would be 1.4%. With so indirect a gap a real film also absorbs with a phonon's help, as silicon does, and could be far more efficient.", "Spin–orbit coupling, which is left out, narrows the least direct gap by 0.55 eV, and may move the onsets by as much. The Abbe number would be lower, with the edge so near to blue light. A solar cell's efficiency could be far from this one.", "The remaining notes are on the crystal's structure and ground state.", "Without spin–orbit coupling, a wide gap in r²SCAN of an oxide of Bi is typically within about 10% of the measured edge of absorption."]}, "run_times": {"this_property": ["HSE06 single point with band energies (18 atoms, 48 k-points, bands at 2 k-points): 26 s on 16 vCPUs (AMD EPYC).", "r²SCAN single point with independent-particle optics, 2 runs (18 atoms, 75 k-points): 14 s (1 k-point for the optics, 46 empty bands) and 4.4 min (72 empty bands) on 4 vCPUs (AMD EPYC).", "Together these used 25 vCPU-minutes."]}}